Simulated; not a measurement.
{"formula": "AlN", "space_group": "P6_3mc", "property": "a dopant's or impurity's charge states, levels and formation energy", "of": {"defect": "C on Al's site"}, "series": ["Guests on Al's site in AlN (P6_3mc)", "C on Al's site in different crystals"], "results": {"r²SCAN": {"method": {"name": "r²SCAN supercell at one k-point, searched from several starting structures in PBEsol, with more supplied afterwards, corrected for its size, and set against HSE06's band edges, with the energies of the states that are stable or nearly so from a larger supercell of 156 atoms", "program": "VASP 6.6.1 for the supercells and the alignment of the band edges, and our DFT code for the host's permittivities, gap in HSE06 and competing phases, with our own scripts for the search, the relaxations and the size correction", "known_error": "As it's run here, 16 levels of single donors were 0.12 eV from measured ones on average, or 39% of their mean depth. It gave no value for 4 more, which may be the harder ones. The tests of the method as it's run here weren't blind: the calculation, and our rules for which values count, were refined after results on those cases had been seen, though nothing was fitted to them. With earlier builds and no larger supercell, a blind test missed our pass mark on 20 donors, whose depths were 0.15 eV from measured ones on average (75% of the mean depth). Formation energies were checked only for 8 interstitial 3d metals in Si, and were 0.43 eV (16%) from measured ones on average, and mostly too low.", "formation_energies": "They are VASP's, all lowered by 0.04 eV, which is our DFT code's difference from it on single points at a charge of +1, each with its own elements. That is because VASP's PAW files here are lighter."}, "values": {"host_band_gap_in_HSE06_eV": 5.6, "stable_charges": [1, 0, -1, -2, -3], "further_charges_may_be_stable": true, "transition_levels": [{"charges": "+1/0", "above_valence_band_eV": 3.87, "below_conduction_band_eV": 1.73}, {"charges": "0/-1", "above_valence_band_eV": 4.11, "below_conduction_band_eV": 1.49}, {"charges": "-1/-2", "above_valence_band_eV": 5.02, "below_conduction_band_eV": 0.57}, {"charges": "-2/-3", "above_valence_band_eV": 5.03, "below_conduction_band_eV": 0.57}], "formation_energy_with_fermi_level_at_valence_band_top_eV": {"+1": 2.04, "0": 5.91, "-1": 10.02, "-2": 15.05, "-3": 20.07}, "formation_energy_with_fermi_level_in_mid_gap_eV": 4.84, "growth_for_these_energies": {"favours_the_defect": "most", "chemical_potentials_from_elements_at_0_K_eV": {"C": 0.0, "Al": -2.23}, "in_equilibrium_with": ["elemental C", "N₂ gas at 1000 K and 1 bar"]}, "unpaired_electrons": {"+1": 0, "0": 1, "-1": 0, "-2": 1, "-3": 0}, "capture_of_a_carrier": {"charge_before": 0, "captures": "hole", "zero_phonon_line_eV": 3.87, "relaxation_energy_eV": 1.27, "mean_phonon_energy_meV": 72, "huang_rhys_factor": 17.6, "classical_barrier_to_nonradiative_capture_eV": 1.34, "emission_peak_if_radiative_eV": 2.6, "emission_width_at_300_K_eV": 0.76}}, "bader_charges": {"method": "Bader's partition of r²SCAN's density in our DFT code, on VASP's structures and spins, in units of e. They are usually much smaller than formal charges.", "by_the_cell's_charge": {"+1": {"guest": 1.01, "atom_that_it_replaces": 2.5, "nearest_neighbours": [{"element": "N", "count": 4, "mean_charge": -1.92, "in_the_perfect_crystal": -2.5}]}, "0": {"guest": 0.83, "atom_that_it_replaces": 2.5, "nearest_neighbours": [{"element": "N", "count": 3, "mean_charge": -1.95, "in_the_perfect_crystal": -2.5}]}, "−1": {"guest": 0.19, "atom_that_it_replaces": 2.5, "nearest_neighbours": [{"element": "N", "count": 3, "mean_charge": -2.0, "in_the_perfect_crystal": -2.5}]}, "−2": {"guest": -0.19, "atom_that_it_replaces": 2.5, "nearest_neighbours": [{"element": "N", "count": 2, "mean_charge": -2.01, "in_the_perfect_crystal": -2.5}]}, "−3": {"guest": -0.73, "atom_that_it_replaces": 2.5, "nearest_neighbours": [{"element": "N", "count": 1, "mean_charge": -1.78, "in_the_perfect_crystal": -2.5}]}}}, "second_code": {"method": "Our DFT code repeated the stable states in r²SCAN as single points on VASP's structures and spins, with its own PAW files and its own energies of the elements. It then searched each for a lower electronic state, with the spin free and the atoms held. The structures, the band edges, any change in a larger supercell and any hydrogen-like estimate are taken from the first calculation, so those aren't checked.", "levels_above_valence_band": {"(+1/0)": {"VASP_eV": 3.87, "dft_eV": 3.89, "difference_as_percent_of_the_gap": 0.4}, "(0/−1)": {"VASP_eV": 4.11, "dft_eV": 4.12, "difference_as_percent_of_the_gap": 0.2}, "(−1/−2)": {"VASP_eV": 5.02, "dft_eV": 5.02, "difference_as_percent_of_the_gap": -0.1}, "(−2/−3)": {"VASP_eV": 5.03, "dft_eV": 4.95, "difference_as_percent_of_the_gap": -1.4}}, "formation_energy_from_the_elements_in_mid_gap": {"VASP_eV": 7.11, "dft_eV": 7.07, "difference_as_percent": -0.6}, "search_by_charge": {"+1": "It found no state more than 0.05 eV lower.", "0": "It found no state more than 0.05 eV lower.", "−1": "It found no state more than 0.05 eV lower.", "−2": "It found no state more than 0.05 eV lower.", "−3": "It found no state more than 0.05 eV lower."}}, "g0w0": {"method": "Our DFT code ran G₀W₀ from r²SCAN, without spin–orbit coupling, on the host's own cell, with a k-mesh of 5×5×3, and on the defect's closed shells, with the supercell's 64 sites and one k-point. A closed shell's quasiparticle gives the level with the atoms held, and our own code corrects that for the cell's size, taking its charge as a point. VASP's energy of the relaxation that follows is added where an electron leaves, and subtracted where one arrives. A level that takes several electrons at once is the mean of its steps. These levels weren't converged in the cell's size or checked against measurements, and a d or f level can depend strongly on the functional from which G₀W₀ starts.", "host's_gap_eV": 6.4, "levels": {"(0/−1)": {"r²SCAN's_level_as_percent_of_HSE06's_gap": 73, "G₀W₀'s_level_above_its_valence_band_eV": 4.38, "as_percent_of_its_gap": 68, "steps": [{"from_charge": -1, "to_charge": 0, "G₀W₀'s_level_with_the_atoms_held_eV": 2.8, "r²SCAN's_relaxation_energy_eV": 1.58, "change_in_a_larger_supercell_eV": -0.01}]}, "(−2/−3)": {"r²SCAN's_level_as_percent_of_HSE06's_gap": 90, "G₀W₀'s_level_above_its_valence_band_eV": 5.36, "as_percent_of_its_gap": 84, "steps": [{"from_charge": -3, "to_charge": -2, "G₀W₀'s_level_with_the_atoms_held_eV": 4.3, "r²SCAN's_relaxation_energy_eV": 1.09, "change_in_a_larger_supercell_eV": -0.03}]}}}}, "HSE06": {"method": {"name": "HSE06 supercell at one k-point, with the atoms relaxed from where r²SCAN left them after a search in PBEsol, and from the structures that were supplied afterwards, and corrected for its size, with r²SCAN's changes of energy in a larger supercell of 156 atoms", "program": "Our DFT code, after the semilocal runs in VASP 6.6.1, with our own scripts for the search, the relaxations and the size correction", "known_error": "As it's run here, 19 levels of single donors were 0.10 eV from measured ones on average, or 32% of their mean depth. It gave no value for 1 more, which may be the harder ones. The tests of the method as it's run here weren't blind: the calculation, and our rules for which values count, were refined after results on those cases had been seen, though nothing was fitted to them. With an earlier build of VASP, no larger supercell and the atoms held, a blind test missed our pass mark on 20 donors, whose depths were 0.13 eV from measured ones on average (59% of the mean depth)."}, "values": {"host_band_gap_eV": 5.6, "stable_charges": [1, 0, -1, -3], "further_charges_may_be_stable": true, "transition_levels": [{"charges": "+1/0", "above_valence_band_eV": 3.95, "below_conduction_band_eV": 1.65}, {"charges": "0/-1", "above_valence_band_eV": 4.03, "below_conduction_band_eV": 1.57}, {"charges": "-1/-3", "above_valence_band_eV": 4.97, "below_conduction_band_eV": 0.62}], "capture_of_a_carrier": {"charge_before": 0, "captures": "hole", "zero_phonon_line_eV": 3.95, "relaxation_energy_eV": 1.41, "mean_phonon_energy_meV": 76, "huang_rhys_factor": 18.6, "classical_barrier_to_nonradiative_capture_eV": 1.14, "emission_peak_if_radiative_eV": 2.54, "emission_width_at_300_K_eV": 0.81}}}, "DD-RSH-CAM": {"method": {"name": "DD-RSH-CAM supercell at one k-point, with the atoms relaxed from where r²SCAN left them after a search in PBEsol, and from the structures that were supplied afterwards, and corrected for its size, with r²SCAN's changes of energy in a larger supercell of 156 atoms", "program": "Our DFT code, after the semilocal runs in VASP 6.6.1, with our own scripts for the search, the relaxations and the size correction", "known_error": "As it's run here, 20 levels of single donors were 0.15 eV from measured ones on average, or 50% of their mean depth, and mostly too deep. The tests of the method as it's run here weren't blind: the calculation, and our rules for which values count, were refined after results on those cases had been seen, though nothing was fitted to them. With an earlier build of VASP, no larger supercell and the atoms held, a blind test missed our pass mark on 17 donors, whose depths were 0.19 eV from measured ones on average (79% of the mean depth)."}, "values": {"host_band_gap_eV": 6.4, "stable_charges": [1, 0, -1, -3], "further_charges_may_be_stable": true, "transition_levels": [{"charges": "+1/0", "above_valence_band_eV": 4.48, "below_conduction_band_eV": 1.92}, {"charges": "0/-1", "above_valence_band_eV": 4.71, "below_conduction_band_eV": 1.68}, {"charges": "-1/-3", "above_valence_band_eV": 5.45, "below_conduction_band_eV": 0.95}], "capture_of_a_carrier": {"charge_before": 0, "captures": "hole", "zero_phonon_line_eV": 4.48, "relaxation_energy_eV": 1.34, "mean_phonon_energy_meV": 82, "huang_rhys_factor": 16.3, "classical_barrier_to_nonradiative_capture_eV": 1.83, "emission_peak_if_radiative_eV": 3.14, "emission_width_at_300_K_eV": 0.82}}}}, "agreement": "The functionals r²SCAN, HSE06 and DD-RSH-CAM agree that this defect can turn positive (a donor level) or negative (an acceptor level), but not on its charges: in r²SCAN it is stable at a charge of +1, 0, −1, −2 and −3; in HSE06 and DD-RSH-CAM at +1, 0, −1 and −3. A level counts here however deep it is, and needn't dope the crystal. Further charges may be stable in each. Of the levels that can be compared, (−1/−3) differs most: HSE06 and DD-RSH-CAM put it 89% and 85% of the way up their gaps, and differ by 4% of the gap. These results aren't independent: they share the structures that were supplied, the hybrids otherwise start from r²SCAN's structures and spins, or from each other's, and try no other charge, and r²SCAN takes HSE06's band edges.", "formation_energy_from_the_elements_in_mid_gap": {"about": "The guest comes from its element at 0 K, and any atom that it replaces returns to its own, so no compound limits their chemical potentials. The Fermi level is in the middle of HSE06's gap, and each method has its own lowest charge there. The elements have r²SCAN's structures and magnetic orders in each method, but for weak moments and moves worth under 0.05 eV, and any change that r²SCAN found in a larger supercell is added in each. Unless it's noted otherwise, the r²SCAN and rev-vdW-DF2 values are VASP's, shifted by our DFT code's difference from it on single points in r²SCAN. The HSE06 value comes from the same code and supercells as its levels, with no dispersion forces. The rev-vdW-DF2 value comes from single points in VASP on r²SCAN's structures and spins, at each charge within 0.5 eV of the lowest in r²SCAN. HSE06's and rev-vdW-DF2's formation energies haven't been checked against measurements.", "r²SCAN": {"program": "VASP, shifted towards our DFT code", "charge": 1, "energy_eV": 7.07}, "HSE06": {"program": "our DFT code", "charge": 1, "energy_eV": 6.91, "by_charge_with_fermi_level_at_valence_band_top_eV": {"+1": 4.11, "0": 8.05, "−1": 12.08, "−3": 22.03}}, "rev-vdW-DF2": {"program": "VASP, shifted towards our DFT code", "charge": 1, "energy_eV": 6.34}, "agreement": {"on_the_sign": "they agree", "spread_eV": 0.73, "spread_as_percent_of_the_mean_size": 11}}, "explaining_quantities": {"about": "These are for the first supercell, and the charges that came out stable, except those whose energy is only an estimate. Each functional relaxes from the last one's structure, and stops once it's predicted to gain under 8 meV more (16 in r²SCAN, after its first step), so distances may be a few hundredths of an Å off its own minimum, or still the last one's. One k-point can split bonds that should be equal, by as much as 6% for a soft centre in a narrow gap, and so a splitting of that size doesn't show a real distortion. A guest's move off its site may be false too. Orbitals are Kohn–Sham ones at the supercell's one k-point, which misses the band edges, and count from that functional's own valence-band top with no correction for the cell's charge, so they aren't transition levels. The nearest atoms needn't all be bonded.", "host_band_edges_on_r²SCAN's_structure_with_the_mean_potentials_aligned": {"r²SCAN": {"valence_band_top_eV": 0.0, "conduction_band_bottom_eV": 4.91}, "HSE06": {"valence_band_top_eV": -0.65, "conduction_band_bottom_eV": 4.95}}, "host_static_permittivity_in_r²SCAN_principal_values": [7.8, 7.8, 9.2], "r²SCAN": {"moments_and_shares": "within VASP's atomic spheres", "nearest_atoms_of_the_replaced_atom_Å": {"N": [1.89, 1.89, 1.89, 1.9]}, "by_charge": {"+1": {"nearest_atoms_Å": {"N": [1.57, 1.57, 1.58, 1.58]}, "guest_off_its_site_Å": 0.02, "largest_move_of_a_host_atom_Å": 0.32, "the_cell's_moment_μB": 0, "highest_filled_orbital": {"eV": -0.11, "percent_on_the_guest": 0}, "lowest_empty_orbital": {"eV": 5.12, "percent_on_the_guest": 20}}, "0": {"nearest_atoms_Å": {"N": [1.48, 1.49, 1.49], "Al": [2.63]}, "guest_off_its_site_Å": 0.63, "largest_move_of_a_host_atom_Å": 0.32, "the_cell's_moment_μB": 1, "moment_on_the_guest_μB": 0.44, "highest_filled_orbital": {"eV": 2.67, "percent_on_the_guest": 54}, "lowest_empty_orbital": {"eV": 4.86, "percent_on_the_guest": 52}}, "-1": {"nearest_atoms_Å": {"N": [1.56, 1.58, 1.59], "Al": [2.22]}, "guest_off_its_site_Å": 0.98, "largest_move_of_a_host_atom_Å": 0.31, "the_cell's_moment_μB": 0, "highest_filled_orbital": {"eV": 2.22, "percent_on_the_guest": 42}, "lowest_empty_orbital": {"eV": 5.59, "percent_on_the_guest": 13}}, "-2": {"nearest_atoms_Å": {"N": [1.54, 1.54], "Al": [2.12, 2.14]}, "guest_off_its_site_Å": 1.05, "largest_move_of_a_host_atom_Å": 0.62, "the_cell's_moment_μB": 1, "moment_on_the_guest_μB": 0.44, "highest_filled_orbital": {"eV": 2.88, "percent_on_the_guest": 55}, "lowest_empty_orbital": {"eV": 5.25, "percent_on_the_guest": 55}}, "-3": {"nearest_atoms_Å": {"N": [1.31], "Al": [1.93, 1.97, 2.33]}, "guest_off_its_site_Å": 1.93, "largest_move_of_a_host_atom_Å": 1.11, "the_cell's_moment_μB": 0, "highest_filled_orbital": {"eV": 2.84, "percent_on_the_guest": 26}, "lowest_empty_orbital": {"eV": 4.14, "percent_on_the_guest": 35}}}}, "HSE06": {"moments_and_shares": "Hirshfeld's and Voronoi's, in our DFT code", "nearest_atoms_of_the_replaced_atom_Å": {"N": [1.89, 1.89, 1.89, 1.9]}, "by_charge": {"+1": {"nearest_atoms_Å": {"N": [1.56, 1.57, 1.57, 1.58]}, "guest_off_its_site_Å": 0.02, "largest_move_of_a_host_atom_Å": 0.32, "the_cell's_moment_μB": 0, "highest_filled_orbital": {"eV": -0.11, "percent_on_the_guest": 0}, "lowest_empty_orbital": {"eV": 5.89, "percent_on_the_guest": 7}}, "0": {"no_atom_moved_in_this_functional": true, "nearest_atoms_Å": {"N": [1.48, 1.49, 1.49], "Al": [2.63]}, "guest_off_its_site_Å": 0.63, "largest_move_of_a_host_atom_Å": 0.32, "the_cell's_moment_μB": 1, "moment_on_the_guest_μB": 0.51, "highest_filled_orbital": {"eV": 2.84, "percent_on_the_guest": 44}, "lowest_empty_orbital": {"eV": 5.47, "percent_on_the_guest": 39}}, "-1": {"nearest_atoms_Å": {"N": [1.56, 1.58, 1.58], "Al": [2.22]}, "guest_off_its_site_Å": 0.98, "largest_move_of_a_host_atom_Å": 0.31, "the_cell's_moment_μB": 0, "highest_filled_orbital": {"eV": 2.27, "percent_on_the_guest": 39}, "lowest_empty_orbital": {"eV": 6.34, "percent_on_the_guest": 5}}, "-3": {"nearest_atoms_Å": {"N": [1.3], "Al": [1.93, 1.98, 2.34]}, "guest_off_its_site_Å": 1.93, "largest_move_of_a_host_atom_Å": 1.1, "the_cell's_moment_μB": 0, "highest_filled_orbital": {"eV": 2.81, "percent_on_the_guest": 29}, "lowest_empty_orbital": {"eV": 5.15, "percent_on_the_guest": 36}}}}, "DD-RSH-CAM": {"moments_and_shares": "Hirshfeld's and Voronoi's, in our DFT code", "nearest_atoms_of_the_replaced_atom_Å": {"N": [1.89, 1.89, 1.89, 1.9]}, "by_charge": {"+1": {"nearest_atoms_Å": {"N": [1.56, 1.57, 1.57, 1.58]}, "guest_off_its_site_Å": 0.02, "largest_move_of_a_host_atom_Å": 0.32, "the_cell's_moment_μB": 0, "highest_filled_orbital": {"eV": -0.12, "percent_on_the_guest": 0}, "lowest_empty_orbital": {"eV": 6.85, "percent_on_the_guest": 6}}, "0": {"nearest_atoms_Å": {"N": [1.48, 1.49, 1.49], "Al": [2.62]}, "guest_off_its_site_Å": 0.63, "largest_move_of_a_host_atom_Å": 0.32, "the_cell's_moment_μB": 1, "moment_on_the_guest_μB": 0.52, "highest_filled_orbital": {"eV": 2.94, "percent_on_the_guest": 44}, "lowest_empty_orbital": {"eV": 6.63, "percent_on_the_guest": 36}}, "-1": {"nearest_atoms_Å": {"N": [1.56, 1.58, 1.58], "Al": [2.22]}, "guest_off_its_site_Å": 0.98, "largest_move_of_a_host_atom_Å": 0.31, "the_cell's_moment_μB": 0, "highest_filled_orbital": {"eV": 2.38, "percent_on_the_guest": 39}, "lowest_empty_orbital": {"eV": 7.27, "percent_on_the_guest": 4}}, "-3": {"nearest_atoms_Å": {"N": [1.29], "Al": [1.93, 1.99, 2.35]}, "guest_off_its_site_Å": 1.94, "largest_move_of_a_host_atom_Å": 1.09, "the_cell's_moment_μB": 0, "highest_filled_orbital": {"eV": 2.92, "percent_on_the_guest": 30}, "lowest_empty_orbital": {"eV": 6.29, "percent_on_the_guest": 35}}}}}, "structure": {"host": {"relaxed_in": "r²SCAN", "relaxed_by": "our DFT code", "cell": {"a": 3.107, "c": 4.979}, "sites": [["Al", "2b", "1/3", "2/3", 0], ["N", "2b", "1/3", "2/3", 0.3816]], "starting_structure": "a measured one from the Crystallography Open Database"}, "defect_in_r²SCAN": {"supercell_vectors_Å": [[7.768, 2.691, -4.979], [-1.554, 8.072, -4.979], [7.768, 2.691, 4.979]], "the_16_nearest_atoms_from_the_guest_by_charge_Å": {"+1": [["N", 0.0, 0.0, 1.57], ["N", 1.29, -0.74, -0.52], ["N", 0.0, 1.49, -0.52], ["N", -1.29, -0.75, -0.52], ["Al", 0.0, 1.8, 2.39], ["Al", -1.55, -0.9, 2.39], ["Al", 1.56, -0.9, 2.39], ["Al", 1.5, -0.87, -2.5], ["Al", 0.0, 1.73, -2.5], ["Al", -1.5, -0.87, -2.51], ["Al", 3.05, 0.04, -0.01], ["Al", 1.49, -2.67, -0.01], ["Al", -3.06, 0.04, -0.01], ["Al", -1.57, 2.63, -0.01], ["Al", 1.57, 2.64, -0.01], ["Al", -1.5, -2.68, -0.01]], "0": [["N", -0.38, -0.22, 1.41], ["N", -0.4, 1.26, -0.68], ["N", 0.89, -0.98, -0.68], ["Al", 1.1, 2.38, -0.18], ["Al", 2.62, -0.24, -0.18], ["N", -2.24, -1.3, -0.84], ["Al", 1.09, -1.18, 2.26], ["Al", -0.48, 1.54, 2.25], ["Al", -0.5, 1.42, -2.66], ["Al", 0.98, -1.14, -2.66], ["Al", 0.95, -2.92, -0.18], ["Al", -2.06, 2.3, -0.19], ["N", 2.62, -0.27, 1.7], ["N", 2.63, 1.52, -0.82], ["Al", -2.03, -1.18, 2.1], ["N", 1.06, 2.43, 1.7]], "-1": [["N", -0.66, -0.38, 1.36], ["N", 0.59, -1.22, -0.81], ["N", -0.78, 1.12, -0.81], ["Al", 0.78, 2.07, -0.23], ["Al", 2.2, -0.36, -0.23], ["Al", -0.78, 1.36, 2.19], ["Al", 0.79, -1.35, 2.19], ["N", 2.37, 1.37, -0.94], ["N", 2.34, -0.45, 1.66], ["N", 0.77, 2.27, 1.66], ["N", -2.56, -1.49, -0.92], ["Al", -0.81, 1.26, -2.74], ["Al", 0.68, -1.32, -2.75], ["Al", 0.65, -3.08, -0.27], ["Al", -2.35, 2.12, -0.29], ["Al", -2.3, -1.34, 1.99]], "-2": [["N", 0.54, -1.27, -0.67], ["N", -0.84, 1.1, -0.68], ["Al", 0.69, 2.01, 0.06], ["Al", 2.1, -0.41, 0.06], ["N", 2.3, 1.34, -0.63], ["N", -0.91, -0.54, 2.55], ["Al", 0.59, -1.38, -2.57], ["Al", -0.9, 1.2, -2.57], ["Al", -0.88, 1.26, 2.56], ["Al", 0.67, -1.41, 2.57], ["N", 0.66, 2.19, 1.96], ["N", 2.23, -0.52, 1.96], ["N", -2.63, -1.52, -0.65], ["Al", 0.58, -3.1, 0.01], ["Al", -2.4, 2.05, 0.0], ["N", -0.94, -0.54, -3.21]], "-3": [["N", -0.6, -0.41, 1.09], ["Al", 1.57, 0.85, 0.72], ["Al", -0.16, -0.2, -1.96], ["Al", -0.2, -2.17, 0.84], ["N", 1.48, 0.7, -2.41], ["Al", -0.14, -0.22, 2.98], ["N", 1.5, 2.6, 0.1], ["N", 3.03, -0.2, 0.11], ["N", 1.52, 0.73, 2.61], ["N", -1.68, 0.71, -2.53], ["N", -1.64, 2.67, 0.04], ["N", -0.1, -2.04, -2.43], ["N", 1.43, -2.86, 0.13], ["Al", 1.46, 2.48, -1.79], ["N", -1.69, -2.95, 0.08], ["N", -3.39, -0.28, 0.01]]}}}, "notes": {"on all the methods": ["Charges from +1 to −3 were calculated, in a supercell of 64 atoms whose images lie 9.6 Å apart. There, at one mean-value k-point, away from Γ, VASP relaxed 35 defect structures with PBEsol, and then, with r²SCAN, the best at each charge that the defect held. A relaxation stops, often at its first step in the second functional, once it is predicted to gain under 4 meV more in the first or 8 meV in the second (16 after its first step), and that gain is counted. One that runs out of steps may have up to 50 meV left. The size correction (after Kumagai and Oba) uses a static permittivity of 7.8 to 9.2 by axis. Of the structures in PBEsol, 20 began from random distortions, at charges of +1, 0 and −1. Where PBEsol left other forms near the best there, the lowest few were relaxed in r²SCAN too. Last, three in PBEsol began from the best structure of a nearby charge. That stage found no clearly lower state that is counted. After all that, two more structures were supplied, since other runs of ours suggested a lower state or a further stable charge. At −2 and −3 there were two from a separate search of ours for the same defect, in r²SCAN and HSE06, whose moves of the atoms were copied from a wider supercell. Each was relaxed in r²SCAN in the first supercell and, if it was sound there, in the larger one, which decides. At −2 and −3 it gave the only state that the defect holds by itself in r²SCAN. This study's search in PBEsol hadn't reached −2 and −3. No such find was supplied at other charges, whose changes in the larger supercell stay as they were.", "Only the nearest neighbours are listed, so longer bonds may be left out.", "Every value leaves out spin–orbit coupling, which in r²SCAN hardly changes the host's gap.", "The host was relaxed with its symmetry kept. On a coarser k-mesh that both codes took, VASP's gap with the supercell's PAW files differs from our DFT code's in HSE06 by −0.013 eV (−0.2%), and in DD-RSH-CAM by −0.056 eV (−0.9%). The conduction-band bottom is set by our DFT code's gap, so depths below it from VASP's cells would change by as much against VASP's own.", "DD-RSH-CAM's share of exact exchange comes from the electronic permittivity in r²SCAN, and wasn't made self-consistent. Fitted to the screening in the random-phase approximation on r²SCAN's bands, its inverse range is 1.43 Å⁻¹.", "The search can still miss a lower structure. In 91 settled defects of a random sample, twelve further random starting structures at each charge that they held lowered the least energy at some Fermi level by over 0.1 eV in 11, in r²SCAN's first supercell. The median of those falls was 0.4 eV (17% of the gap), and the largest 1.9 eV. Counting unstable charges too, 27 of 424 states fell by over 0.1 eV. This record's values include no such further random structures.", "To scale any error here, 0.1 eV is 1.8% of this crystal's gap in HSE06. The tests and other runs of ours that the methods' notes cite mostly used earlier builds of the programs."], "on r²SCAN": ["Aligned by the mean electrostatic potential, HSE06's valence-band top lies 0.65 eV below r²SCAN's, and its conduction-band bottom 0.04 eV above r²SCAN's, whose gap is 4.91 eV with the supercell's settings. Unless it is said below, a deep level stays put while those edges move, so its depth changes by that edge's shift.", "With r²SCAN, VASP also relaxed the states that are stable or nearly so in a larger supercell, of 156 atoms whose images lie 12.3 Å apart, and corrected them likewise. That changed their energies by −0.01 eV at +1, +0.03 eV at 0, +0.02 eV at −1, +0.07 eV at −2 and +0.05 eV at −3. The results include those changes, while the structures and the relaxation that follows a capture are the first cell's. Any other charge takes the change of the nearest one that was repeated. Counting from the valence-band top, the first cell alone gave (+1/0) at 3.83 eV; (0/−1) at 4.12 eV; (−1/−2) at 4.97 eV; (−2/−3) at 5.05 eV.", "At a charge of +1, it has 4 N at 1.57 Å, where Al had 4 N at 1.89 Å. At a charge of 0, with one unpaired electron and 79% of the atoms' spin on one C, it has 3 N at 1.48 Å, where Al had 4 N at 1.89 Å (of which 1 N is now 2.72 Å away), and lies 0.6 Å off the site. At a charge of −1, it has 3 N at 1.58 Å, where Al had 4 N at 1.89 Å (of which 1 N is now 3.11 Å away), and lies 1.0 Å off the site. At a charge of −2, with one unpaired electron and 71% of the atoms' spin on one C, it has 2 N at 1.54 Å, where Al had 4 N at 1.89 Å (of which 2 N are now 2.76 to 3.10 Å away), and lies 1.0 Å off the site. At a charge of −3, it has 1 N at 1.31 Å, where Al had 4 N at 1.89 Å (of which 3 N are now 3.13 to 3.72 Å away), and lies 1.9 Å off the site, and one N atom has moved 1.1 Å off its site.", "At a charge of 0 the defect can capture a hole from the valence-band top, which frees 3.87 eV. The atoms then move, by 3.5 amu^½ Å in mass-weighted distance, and give 1.27 eV to phonons, so the emission peaks at 2.60 eV. Of that relaxation, 0.28 eV is the correction for the cell's size, mostly for the ions' polarisation beyond it. The motion and its forces are only those within the cell. By the forces that set off that motion, the phonons' mean energy is 72 meV, and so the Huang–Rhys factor is 18. That makes the band 0.71 eV wide at half its height in the cold, and 0.76 eV at 300 K. The two states' parabolas cross 1.3 eV up, which is the classical barrier to capture without light. Any error in HSE06's gap passes into these energies. Stiff modes rule the phonons' mean energy, so the Huang–Rhys factor is a lower bound. In our tests of an earlier version of this method in GaN, emission peaks were 0.15 to 0.9 eV too low, or 4 to 26% of its gap.", "The study stops at a charge of −3, though the defect may have room for more electrons. So a level may be missing, and the formation energy too high where the Fermi level is high.", "N₂ is taken as no richer than at 1000 K and 1 bar, and all else is at 0 K.", "The size correction reaches 2.7 eV in the first supercell, so the energy at a charge of −3 is less sure. The charge −2 is stable by only 0.01 eV, which is within this method's error, so it may not be stable at all. HSE06 often makes so wide a gap too narrow, by a few tenths of an eV or, in the widest, by over 2 eV, so levels may lie further from one edge or both than is given, and one just inside the true gap may be missed. The edges' error also passes into the formation energies of charged states, and of those with a shallow or localised carrier.", "The chemical potentials rest on energies at 0 K in r²SCAN, by our DFT code, of the elements, the host and any competing phases, each relaxed within its symmetry and searched for lower magnetic states in small cells. Those phases were picked from lists of known and predicted crystals by earlier calculations and learned potentials' estimates, so one may have been missed. Unmeasured cells that seem to be only the host with a little of the guest weren't counted."], "on HSE06": ["Our DFT code then relaxed the perfect cell and five of the defect's structures in HSE06, on the same lattice. The perfect cell's atoms hardly moved. The valence-band top and the gap of 5.60 eV are HSE06's by our DFT code for the crystal's own cell, whose atoms were relaxed likewise, but on a k-mesh and with its symmetry kept. That hardly changed the gap.", "At each structure's end our DFT code searched for a lower electronic state, with the net spin free. The atoms were held in that search, so it can miss a state that is lower only once they have moved. For the states that count it found none more than 0.03 eV lower.", "Last, this hybrid relaxed the defect straight from each supplied structure. At −2 and −3 that gave the state that counts, whose gain on relaxing is from there.", "With r²SCAN, VASP also relaxed the states that are stable or nearly so in a larger supercell, of 156 atoms whose images lie 12.3 Å apart, and corrected them likewise. That changed their energies by −0.01 eV at +1, +0.03 eV at 0, +0.02 eV at −1, +0.07 eV at −2 and +0.05 eV at −3. HSE06 wasn't run in that cell, and its energies at those charges are given the same changes. Any other charge takes the change of the nearest one that was repeated.", "As the Fermi level rises through the gap, the defect's charge goes from +1 to 0, then −1, then −3. (+1/0) lies 3.95 eV above the valence-band top and 1.65 eV below the conduction-band bottom. (0/−1) lies 4.03 eV above the valence-band top and 1.57 eV below the conduction-band bottom. (−1/−3) lies 4.97 eV above the valence-band top and 0.62 eV below the conduction-band bottom. It takes more than one electron at once (negative U), and there the charge −2 lies 0.13 eV higher.", "Counting from the valence-band top, the study from r²SCAN's energies, in the same gap, has (+1/0) at 3.87 eV; (0/−1) at 4.11 eV; (−1/−2) at 5.02 eV; (−2/−3) at 5.03 eV.", "At a charge of +1, it has 4 N at 1.57 Å, where Al had 4 N at 1.89 Å. At a charge of 0, with one unpaired electron and 51% of the atoms' spin on one C, it has 3 N at 1.48 Å, where Al had 4 N at 1.89 Å (of which 1 N is now 2.72 Å away), and lies 0.6 Å off the site. At a charge of −1, it has 3 N at 1.57 Å, where Al had 4 N at 1.89 Å (of which 1 N is now 3.11 Å away), and lies 1.0 Å off the site. At a charge of −3, it has 1 N at 1.30 Å, where Al had 4 N at 1.89 Å (of which 3 N are now 3.14 to 3.72 Å away), and lies 1.9 Å off the site, and one N atom has moved 1.1 Å off its site.", "The defect's own relaxation in HSE06 gained 0.00 eV at +1, 0.00 eV at 0, 0.01 eV at −1, 0.41 eV at −2 and 0.48 eV at −3.", "At a charge of 0 the defect can capture a hole from the valence-band top, which frees 3.95 eV. The atoms then move, by 3.5 amu^½ Å in mass-weighted distance, and give 1.41 eV to phonons, so the emission peaks at 2.54 eV. Of that relaxation, 0.28 eV is the correction for the cell's size, mostly for the ions' polarisation beyond it. The motion and its forces are only those within the cell. By the forces that set off that motion, the phonons' mean energy is 76 meV, and so the Huang–Rhys factor is 19. That makes the band 0.77 eV wide at half its height in the cold, and 0.81 eV at 300 K. The two states' parabolas cross 1.1 eV up, which is the classical barrier to capture without light. Any error in HSE06's gap passes into these energies. Stiff modes rule the phonons' mean energy, so the Huang–Rhys factor is a lower bound. This hybrid's light, as it's calculated here, wasn't checked against measurement.", "The study stops at a charge of −3, though the defect may have room for more electrons. So a level may be missing where the Fermi level is high.", "The charge 0 is stable by only 0.04 eV, which is within this method's error, so it may not be stable at all. HSE06 often makes so wide a gap too narrow, by a few tenths of an eV or, in the widest, by over 2 eV, so levels may lie further from one edge or both than is given, and one just inside the true gap may be missed."], "on DD-RSH-CAM": ["Our DFT code then relaxed the perfect cell and five of the defect's structures in DD-RSH-CAM, on the same lattice. The perfect cell's atoms hardly moved. The valence-band top and the gap of 6.40 eV are DD-RSH-CAM's by our DFT code for the crystal's own cell, whose atoms were relaxed likewise, but on a k-mesh and with its symmetry kept. That hardly changed the gap. DD-RSH-CAM's share of exact exchange falls from 100% at short range to 24% at long range, which is the inverse of the crystal's electronic permittivity, and is half way between at 0.3 Å.", "At each structure's end our DFT code searched for a lower electronic state, with the net spin free. The atoms were held in that search, so it can miss a state that is lower only once they have moved. For the states that count it found none more than 0.03 eV lower.", "Last, this hybrid relaxed the defect straight from each supplied structure. At −2 and −3 that gave the state that counts, whose gain on relaxing is from there.", "With r²SCAN, VASP also relaxed the states that are stable or nearly so in a larger supercell, of 156 atoms whose images lie 12.3 Å apart, and corrected them likewise. That changed their energies by −0.01 eV at +1, +0.03 eV at 0, +0.02 eV at −1, +0.07 eV at −2 and +0.05 eV at −3. DD-RSH-CAM wasn't run in that cell, and its energies at those charges are given the same changes. Any other charge takes the change of the nearest one that was repeated.", "As the Fermi level rises through the gap, the defect's charge goes from +1 to 0, then −1, then −3. (+1/0) lies 4.48 eV above the valence-band top and 1.92 eV below the conduction-band bottom. (0/−1) lies 4.71 eV above the valence-band top and 1.68 eV below the conduction-band bottom. (−1/−3) lies 5.45 eV above the valence-band top and 0.95 eV below the conduction-band bottom. It takes more than one electron at once (negative U), and there the charge −2 lies 0.12 eV higher.", "Counting from the valence-band top, the study from r²SCAN's energies, in HSE06's gap of 5.6 eV, has (+1/0) at 3.87 eV; (0/−1) at 4.11 eV; (−1/−2) at 5.02 eV; (−2/−3) at 5.03 eV. That puts (+1/0) 1.73 eV, (0/−1) 1.49 eV, (−1/−2) 0.57 eV and (−2/−3) 0.57 eV below HSE06's conduction-band bottom.", "At a charge of +1, it has 4 N at 1.57 Å, where Al had 4 N at 1.89 Å. At a charge of 0, with one unpaired electron and 52% of the atoms' spin on one C, it has 3 N at 1.48 Å, where Al had 4 N at 1.89 Å (of which 1 N is now 2.75 Å away), and lies 0.6 Å off the site. At a charge of −1, it has 3 N at 1.57 Å, where Al had 4 N at 1.89 Å (of which 1 N is now 3.14 Å away), and lies 1.0 Å off the site. At a charge of −3, it has 1 N at 1.29 Å, where Al had 4 N at 1.89 Å (of which 3 N are now 3.16 to 3.73 Å away), and lies 1.9 Å off the site, and one N atom has moved 1.1 Å off its site.", "The defect's own relaxation in DD-RSH-CAM gained 0.01 eV at +1, 0.01 eV at 0, 0.01 eV at −1, 0.41 eV at −2 and 0.48 eV at −3.", "At a charge of 0 the defect can capture a hole from the valence-band top, which frees 4.48 eV. The atoms then move, by 3.6 amu^½ Å in mass-weighted distance, and give 1.34 eV to phonons, so the emission peaks at 3.14 eV. Of that relaxation, 0.29 eV is the correction for the cell's size, mostly for the ions' polarisation beyond it. The motion and its forces are only those within the cell. By the forces that set off that motion, the phonons' mean energy is 82 meV, and so the Huang–Rhys factor is 16. That makes the band 0.78 eV wide at half its height in the cold, and 0.82 eV at 300 K. The two states' parabolas cross 1.8 eV up, which is the classical barrier to capture without light. Any error in DD-RSH-CAM's gap passes into these energies. Stiff modes rule the phonons' mean energy, so the Huang–Rhys factor is a lower bound. This hybrid's light, as it's calculated here, wasn't checked against measurement.", "The study stops at a charge of −3, though the defect may have room for more electrons. So a level may be missing where the Fermi level is high.", "The charge 0 is stable by only 0.11 eV, which is within this method's error, so it may not be stable at all."]}, "run_times": ["HSE06 single point, with a search for lower states, in our DFT code (64 atoms): 76 s on 8 vCPUs (AMD EPYC).", "HSE06 relaxation, with a search for lower states, in our DFT code, 6 runs (64 atoms): 78 to 221 s each on 8 vCPUs (AMD EPYC, Intel Xeon).", "HSE06 band edges of the host in our DFT code, 2 runs (4 atoms): 5 to 7 s each on 16 vCPUs (AMD EPYC, Intel Xeon).", "HSE06 relaxation of the host's own cell in our DFT code (4 atoms): 16 s on 8 vCPUs (Intel Xeon).", "DD-RSH-CAM single point, with a search for lower states, in our DFT code (64 atoms): 127 s on 8 vCPUs (AMD EPYC).", "DD-RSH-CAM relaxation, with a search for lower states, in our DFT code, 6 runs (64 atoms): 52 to 635 s each on 8 vCPUs (AMD EPYC, Intel Xeon).", "DD-RSH-CAM band edges of the host in our DFT code (4 atoms): 6 s on 16 vCPUs (AMD EPYC).", "DD-RSH-CAM relaxation of the host's own cell in our DFT code (4 atoms): 20 s on 8 vCPUs (Intel Xeon).", "HSE06 single point, with a search for lower states, in our DFT code (64 atoms): 8 s on one H200.", "DD-RSH-CAM single point, with a search for lower states, in our DFT code (64 atoms): 12 s on one H200.", "HSE06 single point of a reference in our DFT code, 2 runs (1 to 4 atoms): 12 to 26 s each on 8 vCPUs (AMD EPYC).", "r²SCAN single point, with a search for lower states, in our DFT code, 6 runs (64 atoms): 28 to 61 s each on 8 vCPUs (AMD EPYC, Intel Xeon).", "r²SCAN single point of a reference in our DFT code, 2 runs (1 to 4 atoms): 3 to 4 s each on 8 vCPUs (AMD EPYC).", "G₀W₀ of the host in our DFT code (4 atoms): 4 s on 16 vCPUs (AMD EPYC).", "G₀W₀ of a doped supercell in our DFT code, 2 runs (64 atoms): 25 to 107 s each on 16 vCPUs (AMD EPYC)."]}